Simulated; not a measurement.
{"formula": "Sr3RhIn3Sn2", "space_group": "P-62m", "property": "relaxed structure and formation energy", "method": {"name": "r²SCAN", "program": "dft", "known_error": "On alloys and other crystals with few anions or none in our tests, it missed measured formation enthalpies by 0.05 eV per atom and volumes by 1.5% on average. Its competing phases and elements may have used any of our builds. Put on one zero, their energies agreed within 0.13 meV per atom in nine of ten, but about one magnetic run in fifty ended in another state."}, "notes": ["A learned potential took the relaxation's first steps, and DFT finished it. No distortion of lower symmetry was looked for, except any that an order of spins or orbitals brings, so the crystal may be unstable against one.", "The values with spin–orbit coupling rest on a further run, with no atom moved. All the others leave it out.", "The hull is built from a list of measured and predicted phases of these elements, in the same method. Most of those were relaxed by a learned potential and then loosely by DFT, which in a few left the potential's cell as it was.", "In our tests the cohesive energies of 22 transition metals missed by 0.4 eV per atom on average, and a compound carries its elements' errors in proportion.", "The states at the Fermi level are averaged over about 0.1 eV.", "The formation energy is relative to fcc Sr (ferromagnetic in r²SCAN, unlike the real metal; the moments lower that metal by about 8 meV per Sr atom), fcc Rh, tetragonal In and grey Sn.", "Our list of phases has no other structure of this formula, so none was compared.", "r²SCAN puts grey tin, the reference for Sn, about 0.1 eV per atom too far below white tin, the metal (against the real difference in Mehl et al., arXiv:2010.07168). So a metal's formation energy can be about 0.1 eV too high for each Sn atom, as our fit to measured intermetallics also finds, with a wide scatter. That changes its energy above the hull only where elemental Sn is a competing phase."], "values": {"formation_energy_eV_per_atom": -0.607, "energy_above_hull_meV_per_atom": 69, "cohesive_energy_eV_per_atom": 3.33, "band_gap_eV": 0.0, "states_at_fermi_level_per_eV_per_atom": 0.7, "unenhanced_sommerfeld_coefficient_mJ_per_K2_per_mol_of_atoms": 1.65, "density_g_per_cm3": 6.33, "volume_Å3_per_atom": 27.62, "magnetic_order": "none", "formation_energy_with_spin_orbit_eV_per_atom": -0.61, "band_gap_with_spin_orbit_eV": 0.0, "states_at_fermi_level_with_spin_orbit_per_eV_per_atom": 0.69, "dimensions_of_bonding": 3, "is_polar": false, "nearest_neighbours_Å": {"Rh–In": 2.97, "In–Sn": 3.08, "Sr–Rh": 3.1}, "neighbours": {"Sr": "1 Rh at 3.10 Å, 4 Sn at 3.36 Å and 6 In (4 at 3.60 and 2 at 3.75 Å)", "Rh": "6 In at 2.97 Å and 3 Sr at 3.10 Å", "In": "2 Rh at 2.97 Å, 2 In at 3.04 Å, 2 Sn at 3.08 Å and 6 Sr (4 at 3.60 and 2 at 3.75 Å)", "Sn": "3 In at 3.08 Å and 6 Sr at 3.36 Å"}, "lowest_mixture_of_other_formulas": [{"formula": "SrIn2", "space_group": "P6_3/mmc", "share_of_atoms": 0.5, "formation_energy_eV_per_atom": -0.621, "structure_is_from": "the Materials Project"}, {"formula": "SrRh2Sn2", "space_group": "P4/nmm", "share_of_atoms": 0.278, "formation_energy_eV_per_atom": -0.679, "structure_is_from": "OQMD"}, {"formula": "SrSn", "space_group": "Cmcm", "share_of_atoms": 0.222, "formation_energy_eV_per_atom": -0.795, "structure_is_from": "the Materials Project"}], "energy_above_that_mixture_meV_per_atom": 69}, "structure": {"cell": {"a": 7.746, "c": 4.785}, "sites": [["Sr", "3f", 0.4001, 0, 0], ["Rh", "1a", 0, 0, 0], ["In", "3g", 0.7733, 0, 0.5], ["Sn", "2d", "1/3", "2/3", 0.5]], "relaxed_in": "r²SCAN", "before_relaxation": {"source": "a calculated one from the Alexandria database", "space_group": "P-62m", "cell": {"a": 7.804, "c": 4.793}, "sites": [["Sr", "3f", 0.4005, 0, 0], ["Rh", "1a", 0, 0, 0], ["In", "3g", 0.7722, 0, 0.5], ["Sn", "2d", "1/3", "2/3", 0.5]]}}, "notes_on_the_results": {"notes": ["No moments survive from a start with parallel spins."]}, "run_times": {"relaxation_and_ground_state": ["The learned potential PET-MAD, first guess at the structure, which DFT may not use (9 atoms): 16 s on 4 vCPUs (AMD EPYC).", "r²SCAN single point, 4 runs (9 atoms): from 13 s (200 k-points, light settings) to 29 s (45 k-points, spin-polarised) on 4 vCPUs (AMD EPYC), summing to 90 s.", "r²SCAN relaxation (9 atoms, 200 k-points, 5 steps): 31 s on 4 vCPUs (AMD EPYC).", "r²SCAN relaxation (9 atoms, 539 k-points, 4 steps): 13 s on 16 vCPUs (AMD EPYC).", "r²SCAN single point with band energies (9 atoms, 200 k-points, bands at 108 k-points): 14 s on 16 vCPUs (AMD EPYC).", "r²SCAN single point with density of states (9 atoms, 96 k-points, 768-point k-mesh for the density of states): 24 s on 4 vCPUs (AMD EPYC).", "r²SCAN+SOC single point with density of states (9 atoms, 96 k-points, 768-point k-mesh for the density of states): 24 s on 16 vCPUs (AMD EPYC).", "Together these used 24 vCPU-minutes."]}}